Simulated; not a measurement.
{"formula": "NaCd2InO4", "space_group": "I-42m", "property": "refractive index and optical absorption", "method": {"name": "r²SCAN by independent particles, moved to HSE06's gap, without excitons, local fields, phonons or spin–orbit coupling", "program": "dft", "known_error": "In our tests on 54 crystals with direct gaps over 1.2 eV, it missed the refractive index measured below the gap by 3% on average, while Abbe numbers were about a quarter too high, and absorption near the edge was often only half the measured."}, "notes": ["The onsets share the error of HSE06's gap. In our tests on 31 oxides and halides of Zn, Cd, Ga, In, Ge, Sn or Sb, HSE06's gap was nearly always narrower than the measured one, by 0.55 eV on average.", "The remaining notes are on the crystal's structure and ground state.", "The gap of an oxide of Zn, Cd, In or tetravalent Sn in r²SCAN is often half the real one."], "structure": {"cell": {"a": 5.146, "c": 9.674}, "sites": [["Na", "2a", 0, 0, 0], ["Cd", "4d", 0, 0.5, 0.25], ["In", "2b", 0, 0, 0.5], ["O", "8i", 0.2313, 0.2313, 0.3765]], "relaxed_in": "r²SCAN", "starting_structure": "a calculated one from the Alexandria database"}, "values": {"refractive_index_at_long_wavelengths": 1.99, "electronic_permittivity": 3.95, "refractive_index_at_589_nm": 2.34, "birefringence_at_long_wavelengths": 0.004, "birefringence_at_589_nm": 0.002, "abbe_number": null, "onset_of_direct_absorption_at_1_per_μm_eV": 1.99, "onset_above_band_gap_eV": 0.01, "onset_of_direct_absorption_at_10_per_μm_eV": 2.53, "direct_absorption_at_589_nm_per_μm": 5.0, "efficiency_of_an_ideal_solar_cell_0.5_μm_thick_by_direct_absorption_percent": 22.7}, "ground_state": {"method": "r²SCAN", "program": "dft", "energy_above_hull_meV_per_atom": 135, "magnetic_order": "none"}, "notes_on_the_results": {"notes": ["Every transition is moved up by 0.96 eV, which makes the least direct gap 1.98 eV, as in HSE06. That is also its band gap.", "The transition across r²SCAN's least direct gap, at Γ, is allowed: its Kane energy 2|p|²/m is 4.11 eV, as a mean over polarisations (4.1 across c and 4.2 along c). That is summed over the 3 transitions within about 0.03 eV of the lowest.", "The polarisations' onsets lie close together: their spread, from where one reaches 1 per μm to where all do, is 0.02 eV.", "Up to 9 eV, the mean ε₂, smoothed by 0.1 eV, has peaks of 1.9 at 5.2 eV and 1.9 at 6.6 eV.", "Light of 589 nm lies above the direct gap, so the index there is the real part of a complex one, which we haven't tested and which can change fast with the wavelength. The mean index doesn't rise from 656 nm to 486, where it is 2.22 and 2.14, so it has no Abbe number.", "Sunlight (AM1.5G) offers 15.0 mA/cm² above the band gap of 1.98 eV, of which a film 500 nm thick on a mirror, with no reflection at its front, absorbs 14.7. With only the radiative loss of a perfect absorber with that gap, a film's efficiency would be 22.7%."]}, "run_times": {"this_property": ["HSE06 single point with band energies (8 atoms, 147 k-points, bands at 4 k-points): 37 s on 16 vCPUs (Intel Xeon).", "r²SCAN single point with independent-particle optics (8 atoms, 128 k-points, 70 bands, k·p interpolation between the k-points): 32 s on 4 vCPUs (Intel Xeon).", "r²SCAN single point with independent-particle optics (8 atoms, 128 k-points, 1 k-point for the optics, 12 empty bands): 12 s on 4 vCPUs (Intel Xeon).", "Together these used 13 vCPU-minutes."]}}